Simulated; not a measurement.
{"formula": "Zr9Mo4O3", "space_group": "P6_3/mmc", "property": "electric field gradients and quadrupole couplings", "method": {"name": "r²SCAN", "program": "dft", "known_error": "In our tests on 74 crystals, 83 quadrupole couplings of various elements lay typically 10% from the measured ones, and within 25% four times in five, though small ones can be far off."}, "notes": ["The gradients are for atoms at rest. Vzz is the tensor's principal value of largest size. A coupling is the size of eQVzz/h, for the isotope's tabulated quadrupole moment Q (Stone, IAEA, INDC(NDS)-0833, 2021). A site's number counts its element's sites in the structure's order."], "caution": "Some of these results are doubtful; see the notes after them.", "structure": {"cell": {"a": 8.655, "c": 8.491}, "sites": [["Zr", "6h", 0.4539, 0.9078, 0.25], ["Zr", "12k", 0.2052, 0.4104, 0.5621], ["Mo", "2a", 0, 0, 0], ["Mo", "6h", 0.1077, 0.2154, 0.25], ["O", "6g", 0.5, 0, 0]], "relaxed_in": "r²SCAN", "starting_structure": "a calculated one from the Materials Cloud three-dimensional crystals database, as copied in the data set Massive Atomic Diversity"}, "values": {"sites": {"Zr1": {"Vzz_1e21_V_per_m2": -4.56, "asymmetry": 0.82, "isotope": "91Zr", "quadrupole_coupling_size_MHz": 19.4, "highest_NQR_line_MHz": 5.29}, "Zr2": {"Vzz_1e21_V_per_m2": -3.52, "asymmetry": 0.49, "isotope": "91Zr", "quadrupole_coupling_size_MHz": 15.0, "highest_NQR_line_MHz": 4.31}, "Mo1": {"Vzz_1e21_V_per_m2": 7.15, "asymmetry": 0.0, "isotope": "95Mo", "quadrupole_coupling_size_MHz": 3.8, "highest_NQR_line_MHz": 1.14}, "Mo2": {"Vzz_1e21_V_per_m2": -2.32, "asymmetry": 0.34, "isotope": "95Mo", "quadrupole_coupling_size_MHz": 1.24, "highest_NQR_line_MHz": 0.363}, "O": {"Vzz_1e21_V_per_m2": -1.22, "asymmetry": 0.59, "Vzz_axis": "at 17° to its shortest bond (to Zr)", "isotope": "17O", "quadrupole_coupling_size_MHz": 0.754, "highest_NQR_line_MHz": 0.213}}}, "ground_state": {"method": "r²SCAN", "program": "dft", "energy_above_hull_meV_per_atom": 0, "magnetic_order": "none"}, "notes_on_the_results": {"notes": ["By Löwdin's projections, O's p orbital along the axis of Vzz holds 1.65 electrons, and the two across it 1.64 each on average. These counts move charge from anions to cations, so they compare only between sites with like neighbours, and to about 0.03 electron. In our tests an imbalance of under 0.2 electron followed the gradient poorly.", "At Zr1, Zr2, Mo1 and Mo2, a coarser mesh of k-points may change the gradient by up to a quarter, or by 0.04 × 10²¹ V/m² where it is small.", "Where the asymmetry is near 1, Vzz's sign and axis say little."]}, "run_times": {"this_property": ["r²SCAN single point with electric field gradients, 2 runs (32 atoms): 13 s (5×5×5 k-mesh) and 18 s (6×6×6 k-mesh) on 16 vCPUs (AMD EPYC).", "r²SCAN single point (32 atoms, 6×6×6 k-mesh): 34 s on 16 vCPUs (AMD EPYC).", "Together these used 17 vCPU-minutes."]}}